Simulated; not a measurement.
{"formula": "Cr2P3", "space_group": "C2/m", "property": "electric field gradients and quadrupole couplings", "method": {"name": "r²SCAN", "program": "dft", "known_error": "In our tests on 74 crystals, none a known magnet or with a U, 83 quadrupole couplings lay typically 10% from the measured ones, but small ones can be far off, and in four salts with nearly degenerate d orbitals Fe's Mössbauer splittings were mostly 1.6 to 3 times too large."}, "notes": ["The gradients are for atoms at rest. Vzz is the tensor's principal value of largest size. A coupling is the size of eQVzz/h, for the isotope's tabulated quadrupole moment Q (Stone, IAEA, INDC(NDS)-0833, 2021). A site's number counts its element's sites in the structure's order.", "The gradients are those of the magnetic state, whose order, uneven filling of the orbitals or slight distortion can give a site a gradient or an asymmetry that the structure's symmetry forbids. Where it makes a site's atoms differ, the largest is given. An NQR line leaves out the hyperfine field of that order, which would split it.", "The remaining notes are on the crystal's structure and ground state.", "r²SCAN puts the magnetic metals Cr, Fe and Co too low in energy beside many of their compounds, so one that has been made can seem unstable, most of all where that element is among its competing phases.", "r²SCAN can give a metal moments that are too large, or that the real one lacks, and can choose the wrong order."], "caution": "Some of these results are doubtful; see the notes after them.", "structure": {"cell": {"a": 11.786, "b": 3.417, "c": 8.638, "beta": 123.06}, "sites": [["Cr", "4i", 0.1353, 0, 0.3539], ["Cr", "4i", 0.2441, 0, 0.1367], ["P", "4i", 0.1024, 0, 0.8178], ["P", "4i", 0.3799, 0, 0.4652], ["P", "4i", 0.4, 0, 0.8695]], "relaxed_in": "r²SCAN", "starting_structure": "a guess, made by putting other elements into a known structure and scaling its cell"}, "values": {"sites": {"Cr1": {"Vzz_1e21_V_per_m2": -1.62, "asymmetry": 0.16, "Vzz_axis": "at 66° to its shortest bond (to P)", "isotope": "53Cr", "quadrupole_coupling_size_MHz": 5.89, "highest_NQR_line_MHz": 2.96}, "Cr2": {"Vzz_1e21_V_per_m2": -3.62, "asymmetry": 0.04, "Vzz_axis": "at 40° to its shortest bond (to P)", "isotope": "53Cr", "quadrupole_coupling_size_MHz": 13.1, "highest_NQR_line_MHz": 6.57}, "P1": {"Vzz_1e21_V_per_m2": -5.34, "asymmetry": 0.66}, "P2": {"Vzz_1e21_V_per_m2": 4.27, "asymmetry": 0.27}, "P3": {"Vzz_1e21_V_per_m2": 4.63, "asymmetry": 0.15}}}, "ground_state": {"method": "r²SCAN", "program": "dft", "energy_above_hull_meV_per_atom": 115, "magnetic_order": "antiferromagnetic"}, "notes_on_the_results": {"notes": ["By Löwdin's projections, Cr1's d orbitals hold 5.09 electrons, and dxy + dx²−y² − (dxz + dyz)/2 − dz² is 0.00, with z along the axis of Vzz; Cr2's d orbitals hold 5.13 electrons, and dxy + dx²−y² − (dxz + dyz)/2 − dz² is −0.03, with z along the axis of Vzz. These counts move charge from anions to cations, so they compare only between sites with like neighbours, and to about 0.03 electron. A positive imbalance makes Vzz more positive, but uneven p orbitals, which aren't counted, often outweigh it.", "At P1, P2 and P3, a coarser mesh of k-points may change the gradient by up to a quarter, or by 0.04 × 10²¹ V/m² where it is small.", "The remaining notes are on the crystal's structure and ground state.", "Started from a learned potential's guess instead, DFT relaxes the crystal into another form, with space group C2/m and 13.35 Å³ per atom, which is 16 meV per atom lower, and which the energy above the hull doesn't count."]}, "run_times": {"this_property": ["r²SCAN single point with electric field gradients, 2 runs (20 atoms, spin-polarised): 86 s (405 k-points) and 2.4 min (750 k-points) on 16 vCPUs (AMD EPYC).", "r²SCAN single point (20 atoms, 405 k-points, spin-polarised): 98 s on 16 vCPUs (AMD EPYC).", "Together these used 87 vCPU-minutes."]}}